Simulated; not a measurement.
{"formula": "Cs2HgNpCl6", "space_group": "Pmmn", "property": "relaxed structure and formation energy", "method": {"name": "r²SCAN+rVV10", "program": "dft", "known_error": "On compounds of Pa to Cm in our tests, with or without rVV10, it missed over 50 measured formation enthalpies by 0.07 to 0.08 eV per atom and 147 volumes by 2.2% on average."}, "notes": ["The values with spin–orbit coupling rest on a further run, with no atom moved and the spins started along c. All the others leave it out. With Pa to Cm we haven't tested the coupling's effect on the formation energy against measurement, and it can differ much between functionals and between programs.", "The hull is built from a list of measured and predicted phases of these elements, in the same method. Most of those were relaxed by a learned potential and then loosely by DFT, which in a few left the potential's cell as it was.", "In our tests the cohesive energies of Th to Cm missed by up to 1 eV per atom.", "A label such as Cl1 counts that element's sites, in the structure's order.", "The formation energy is relative to bcc Cs, solid Hg, α-Np and Cl₂ molecules.", "Our list of phases has no other structure of this formula, so none was compared.", "A partly filled 5f shell has several states in r²SCAN, and a calculation can end in one that is up to 0.1 eV per atom above the lowest, with another gap and another ranking of the magnetic orders.", "The moments on neptunium are the spins alone, without the orbital moment, which opposes the spin and is usually as large or larger. The real moments on neptunium, and their order, may be quite different, or they may vanish.", "Neptunium has no stable isotope, so this crystal is radioactive.", "r²SCAN+rVV10 can choose the wrong magnetic order, or give one to a crystal that really has none."], "caution": "Some of these results are doubtful; see the notes after them.", "values": {"formation_energy_eV_per_atom": -2.042, "energy_above_hull_meV_per_atom": 116, "cohesive_energy_eV_per_atom": 3.55, "band_gap_eV": 1.57, "gap_is_direct": false, "least_direct_gap_eV": 1.61, "density_g_per_cm3": 3.85, "volume_Å3_per_atom": 39.53, "magnetic_order": "ferromagnetic", "kind_of_order_is_decided_in_this_method": false, "net_moment_μB_per_formula_unit": 3.0, "formation_energy_with_spin_orbit_eV_per_atom": -2.031, "band_gap_with_spin_orbit_eV": 1.49, "dimensions_of_bonding": 3, "is_polar": false, "nearest_neighbours_Å": {"Np–Cl": 2.59, "Hg–Cl": 3.38, "Cs–Cl": 3.5}, "neighbours": {"Cs": "9 Cl at 3.50 to 3.86 Å", "Hg": "6 Cl (2 at 3.38, 2 at 3.45 and 2 at 3.61 Å)", "Np": "6 Cl (2 at 2.59 and 4 at 2.61 Å) [NpCl₆ octahedron]", "Cl1": "1 Np at 2.61 Å, 1 Hg at 3.38 Å and 3 Cs (1 at 3.50 and 2 at 3.68 Å)", "Cl2": "1 Np at 2.59 Å, 1 Hg at 3.45 Å and 2 Cs at 3.61 Å", "Cl3": "1 Np at 2.61 Å, 1 Hg at 3.61 Å and 4 Cs (2 at 3.79 and 2 at 3.86 Å)"}, "lowest_mixture_of_other_formulas": [{"formula": "Cs2NpCl6", "space_group": "P-3m1", "share_of_atoms": 0.9, "formation_energy_eV_per_atom": -2.399, "structure_is_by_analogy": true}, {"formula": "Hg", "share_of_atoms": 0.1}], "energy_above_that_mixture_meV_per_atom": 116}, "structure": {"origin_choice": 2, "cell": {"a": 7.338, "b": 11.099, "c": 9.706}, "sites": [["Cs", "4e", 0.25, 0.0081, 0.1935], ["Hg", "2a", 0.25, 0.25, 0.6619], ["Np", "2b", 0.25, 0.75, 0.8261], ["Cl", "4e", 0.25, 0.5151, 0.8339], ["Cl", "4f", 0.0054, 0.25, 0.3585], ["Cl", "4f", 0.5025, 0.25, 0.9806]], "relaxed_in": "r²SCAN+rVV10", "before_relaxation": {"source": "a calculated one from the Alexandria database", "space_group": "Pmmn", "origin_choice": 2, "cell": {"a": 7.643, "b": 11.546, "c": 10.486}, "sites": [["Cs", "4e", 0.25, 0.0221, 0.172], ["Hg", "2a", 0.25, 0.25, 0.6477], ["Np", "2b", 0.25, 0.75, 0.8325], ["Cl", "4e", 0.25, 0.5229, 0.8371], ["Cl", "4f", 0.001, 0.25, 0.3352], ["Cl", "4f", 0.5127, 0.25, 0.9863]]}}, "notes_on_the_results": {"notes": ["DFT reaches this structure both by itself and after a learned potential has taken the relaxation's first steps. No distortion of lower symmetry was looked for, except any that an order of spins or orbitals brings, so the crystal may be unstable against one.", "Through its 6 Cl, Hg shares corners with 6 Np. Through its 6 Cl, Np shares corners with 6 Hg. That count leaves out Cs.", "The crystal's strongest bonds, judged by their lengths, formed layers before its relaxation, and now form a three-dimensional network. A bond that joins them, Hg–Cl, has shortened from 3.72 to 3.38 Å.", "The magnetic order is undecided, since the lowest states are too close to rank with confidence.", "The gap depends on the order: in r²SCAN+rVV10 and on the same k-points, another state, with opposed spins and no net moment, has a gap that is 0.06 eV wider.", "The band gap is indirect, from the zone-boundary point k = (0, 0, 0.5) to the zone-boundary point k = (0.5, 0.5, 0.5). Both edges of the gap belong to the majority spin. The least direct gap within one spin lies at the zone-boundary point k = (0, 0, 0.5). r²SCAN puts the filled 5f levels of neptunium too high and the empty ones too low, so the real gap may be much wider than r²SCAN's, as it was by 1.5 to 2 eV in our tests of three dioxides. Here k is in the reciprocal axes of the conventional cell."]}, "run_times": {"relaxation_and_ground_state": ["The learned potential PET-OMat, first guess at the structure, which DFT may not use (20 atoms): 12 s on 4 vCPUs (Intel Xeon).", "r²SCAN+rVV10 single point, 14 runs (spin-polarised): from 36 s (20 atoms, 16 k-points, light settings) to 6.0 min (80 atoms, 4 k-points, light settings) on 16 vCPUs, summing to 36 min.", "r²SCAN+rVV10 single point, 5 runs (20 atoms, light settings): from 69 s (12 k-points) to 2.6 min (12 k-points, spin-polarised) on 4 vCPUs (Intel Xeon), summing to 8.4 min.", "r²SCAN+rVV10 relaxation, 7 runs (spin-polarised): from 53 s (20 atoms, 12 k-points, 2 steps) to 13 min (20 atoms, 24 k-points, 17 steps) on 16 vCPUs, summing to 32 min.", "r²SCAN+rVV10 single point with band energies, 4 runs (20 atoms, spin-polarised): from 48 s (12 k-points, bands at 14 k-points) to 2.2 min (64 k-points, bands at 47 k-points) on 16 vCPUs (Intel Xeon), summing to 6.3 min.", "r²SCAN+rVV10+SOC single point with band energies (20 atoms, 12 k-points, bands at 14 k-points): 5.6 min on 16 vCPUs (Intel Xeon).", "Together these used 22 vCPU-hours."]}}